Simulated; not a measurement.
{"formula": "HoCu4Cd", "space_group": "F-43m", "property": "surface energy and work function", "of": {"face": "(1 0 0)", "terminations": ["half a plane of Cu, with Cd at 0.90 Å beneath it as cut", "half a plane of Cu, with Ho at 0.88 Å beneath it as cut"]}, "method": {"name": "r²SCAN on a slab", "program": "our DFT code", "known_error": "In our r²SCAN tests, work functions were 0.2 eV too low on average and up to 0.7 (37 faces of 16 crystals), and five elements' mean surface energies within 21% of measurement; compounds' are untested."}, "notes": ["The surface stress is rough: in our test on one face of a metal, it went from 0.8 to 1.9 N/m with the mesh and the thickness.", "The cut leaves half of one plane on each side, and a face that ends in a whole plane can have very different values.", "The cut breaks 19.7 Cu–Cd (2.95 Å), 19.7 Ho–Cu (2.95 Å), 15.8 Cu–Cu (2.50 to 2.53 Å) and 7.9 Ho–Cd (3.08 Å) bonds per nm², for the two new faces together.", "The slab's two sides differ, so its energy and stress are their means, and any pair of numbers is in the order of the terminations.", "The slab is bare and stoichiometric. A learned potential (PET-OMat) chose its cut and starting positions, from which r²SCAN relaxed it, with its middle held. A reconstruction may have been missed, and no other thickness was tried.", "The remaining notes are on the crystal's structure and ground state.", "Ho is calculated as trivalent, with its 4f electrons held in the core, so their moment and levels are left out. Its PAW file is pslibrary's, regenerated with an added f projector that was set by agreement with VASP."], "values": {"mean_surface_energy_J_per_m2": 1.59, "work_function_eV": [4.05, 3.69], "mean_tensile_surface_stress_averaged_over_directions_N_per_m": 1.3, "outer_atoms_move_out_from_slab_middle_A": [{"Cu": -0.21}, {"Cu": -0.17}]}, "structure": {"cell": {"a": 7.122}, "sites": [["Ho", "4a", 0, 0, 0], ["Cu", "16e", 0.6242, 0.6242, 0.6242], ["Cd", "4c", 0.25, 0.25, 0.25]], "relaxed_in": "r²SCAN", "starting_structure": "a measured one from the Crystallography Open Database", "slab": {"atoms": 48, "thickness_A": 14.2, "surface_cell": {"a": 5.04, "b": 10.07, "gamma": 90.0}}}, "ground_state": {"method": "r²SCAN", "program": "our DFT code", "energy_above_hull_meV_per_atom": 0, "magnetic_order_without_4f_moments": "none"}, "notes_on_the_results": {"notes": ["Another cut of this face gives 1.6 J/m², as the mean of its two sides.", "Another cut of this face gives 1.65 J/m²."]}, "run_times": {"this_property": ["The learned potential PET-OMat, first guess at the structure, which DFT may not use (6 atoms): 9 s on 4 vCPUs (AMD EPYC).", "The learned potential PET-OMat, screening and relaxations of candidate slabs, 4 runs (at most 112 atoms): from 39 s (1 face) to 2.5 min (7 faces) on 16 vCPUs (AMD EPYC), summing to 4.8 min.", "Our DFT code, r²SCAN relaxation in a fixed cell, 7 runs (cell with vacuum, 4 steps): from 23 s (24 atoms, 64 k-points) to 2.5 min (48 atoms, 40 k-points) on 16 vCPUs (AMD EPYC), summing to 8.8 min.", "Our DFT code, r²SCAN single point, 10 runs: from 30 s (24 atoms, 121 k-points, cell with vacuum) to 3.9 min (48 atoms, 77 k-points, cell with vacuum) on 16 vCPUs (AMD EPYC), summing to 14 min.", "Our DFT code, r²SCAN single point, 3 runs (6 atoms): from 89 s (1,936 k-points) to 2.8 min (2,288 k-points) on 4 vCPUs (AMD EPYC), summing to 6.0 min.", "Together these used 7.8 vCPU-hours.", "These runs were for 7 cuts of its faces together."]}}